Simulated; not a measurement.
{"fragment": "SiBr2N(CH3)2", "formula": "SiC2H6NBr2", "face": "tetragonal WSi₂(112)", "about": "Part of a network of reactions for the thermal atomic layer deposition of WSi2 on itself. The slab was cut from the crystal at rev-vdW-DF2's lattice (a = 3.226, c = 7.858 Å), and is 8.4 Å thick, with its lowest 57% of atoms held and Si outermost. In rev-vdW-DF2 it had the lowest surface energy of 19 endings of 9 low-index faces that aren't polar, each in its smallest cell, at chemical potentials midway between those of the film's equilibria with its two neighbouring solids. In rev-vdW-DF2's tests of this slab with Cl, CO and an adatom, a finer k-mesh than the energies' moved an energy of adsorption by up to 0.005 eV (0.3%), a wider cell (where the site was the same) by 0.04 eV (2.4%), and more held layers by 0.09 eV (5.5%), where the percentages are of those energies' mean size. Its outer atoms shift off their symmetric places, in patterns that lie within 0.02 eV a cell of one another. The film is taken to be this form of the crystal, though it may grow in another, or be amorphous.", "method": "Plane-wave PAW DFT. rev-vdW-DF2 made the structures and vibrations, from starts that learned potentials proposed, and r²SCAN+rVV10, optB88-vdW and RPBE are single points on those structures. optB88-vdW is close kin to rev-vdW-DF2, so their agreement shows little, and RPBE has no dispersion, so it binds large fragments too weakly. A star marks what is adsorbed. Each fragment is alone in its cell on a clean face, where a film that grows is crowded and rough. Energies are electronic, with no zero-point energy unless they say so. The slab is W24Si60, with its lowest 48 atoms held, in a cell of 1.24 nm² by 25 Å, with a dipole correction. Its k-mesh is 2×2 shifted for structures and 3×3 for energies, which are extrapolated from a Gaussian smearing of 0.2 eV. Each energy had a search for lower electronic states. rev-vdW-DF2's also tested for a magnet, and the other methods have spin only where it found one. Free molecules and solids were relaxed in rev-vdW-DF2 too, in cells and meshes of their own, and each method has one cutoff for them and the slab. Atoms count as bonded within 1.22 times the sum of their covalent radii plus 0.1 Å, and hollows of different stacking aren't told apart. Wavenumbers are with the slab held still, so by the reduced mass the stretch of a bond to one of its atoms is too low, by up to about half where that atom is much the lighter.", "search": "The learned potential PET-MAD relaxed 112 starts, which were made by docking it at random sites. It then tried 96 changes to the lowest. Another learned potential relaxed 144 more starts. DFT relaxed 5 of the proposed structures.", "known_errors": ["Against 9 binding energies of H, O and small molecules on Ru, Rh and Ir, derived from measurements, the mean absolute error was 0.33 eV (29% of the mean size) in rev-vdW-DF2, 0.49 (43%) in r²SCAN+rVV10, 0.33 (29%) in optB88-vdW and 0.29 (25%) in RPBE. In rev-vdW-DF2, all of them were too strong. RPBE's error is mostly that of NH₃ and two alkanes, which it binds too weakly or not at all. In rev-vdW-DF2, 7 differences between them of over 0.2 eV (0.61 on average) were 25% off, and 100% had the right sign. So rev-vdW-DF2 missed our pass mark (0.2 eV and 25%, with differences under 50% off and 85% right in sign). Trends between faces are barely tested. No measured case had a halogen, a precursor or a large ligand, or was on Mo or a compound.", "A random 75 early fragments were searched again, about three times as hard and from another seed. In rev-vdW-DF2 that found a state over 0.1 eV lower (3% of a mean formation energy) in 6 of them, by at most 0.8 eV. The larger ones among them had had about 50 to 65 starts on PET-MAD, where later ones have 112."], "first_starts_that_became_something_else_on_PET-MAD": {"SiBrN(CH3)2* + Br*": 36, "SiN(CH3)2* + 2 Br*": 2}, "formation_energy_eV": {"reaction": "2 CH4(g) + NH3(g) + SiH4(g) + 2 HBr(g) → SiBr2N(CH3)2* + 5.5 H2(g)", "rev-vdW-DF2": -2.04, "r²SCAN+rVV10": -2.03, "optB88-vdW": -2.1, "RPBE": 0.16, "range": "2.26 eV, 143% of their mean size (0.07 eV without RPBE)", "signs": "differ, but only by RPBE's"}, "in_rev-vdW-DF2": {"bonded": "N to 1 Si; Si to 1 Si and 1 W", "bonds_to_the_slab_Å": {"N5–Si(s)": [1.94], "Si10–W(s)": [2.5], "Si10–Si(s)": [2.64]}, "own_bonds_Å": {"C1–N5": 1.49, "N5–C6": 1.49, "N5–Si10": 1.93, "Si10–Br11": 2.29, "Si10–Br12": 2.33}, "bader_charge_e": -0.5, "bader_charges_e": {"C1": 0.27, "N5": -1.51, "C6": 0.29, "Si10": 1.51, "Br11": -0.65, "Br12": -0.61}, "work_function_eV": {"clean": 4.63, "with_it": 4.13}, "d_band_centre_of_the_bonded_atoms_when_clean_eV": -0.31, "largest_move_of_a_slab_atom_Å": 0.34, "poses_and_their_eV_above_it_on_the_structures_mesh": [["N to 1 Si; Si to 1 Si and 1 W", 0.0], ["N to 1 Si; Si to 2 Si and 1 W", 0.0], ["N to 1 Si; Si to 2 Si and 1 W", 0.02]], "structure_Å": "C1 0.00 0.00 2.38; H2 0.25 0.27 3.42; H3 -0.39 -1.03 2.35; H4 0.90 0.06 1.76; N5 -1.05 0.93 1.87; C6 -2.27 0.79 2.71; H7 -2.03 1.06 3.75; H8 -3.06 1.45 2.34; H9 -2.61 -0.25 2.66; Si10 -0.34 2.66 1.41; Br11 -1.82 4.02 2.51; Br12 1.47 2.95 2.84; Si(s) -1.33 0.68 -0.03; W(s) 0.00 2.61 -1.07"}, "run_times": ["a search for a fragment's poses with the learned potential PET-MAD (96 atoms): 850 s on 16 vCPUs (Intel Xeon).", "relaxations with a learned potential, and not DFT (96 atoms): 22 s on one shared H100.", "rev-vdW-DF2 relaxation of a slab, 6 runs (84 to 96 atoms): 26 to 555 s each on 16 vCPUs (AMD EPYC, Intel Xeon).", "rev-vdW-DF2 single point on a slab, with a search for lower electronic states, 4 runs (84 to 96 atoms): 16 to 490 s each on 16 vCPUs (AMD EPYC, Intel Xeon).", "r²SCAN+rVV10 single point on a slab, with a search for lower electronic states, 2 runs (84 to 96 atoms): 82 to 127 s each on 16 vCPUs (AMD EPYC).", "optB88-vdW single point on a slab, with a search for lower electronic states, 2 runs (84 to 96 atoms): 29 to 39 s each on 16 vCPUs (AMD EPYC).", "RPBE single point on a slab, with a search for lower electronic states, 2 runs (84 to 96 atoms): 19 to 134 s each on 16 vCPUs (AMD EPYC, Intel Xeon).", "rev-vdW-DF2 force constants of an adsorbate by finite differences in the DFT code, 2 runs (96 atoms): 557 to 1,636 s each on 16 vCPUs (AMD EPYC, Intel Xeon)."]}